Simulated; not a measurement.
{"formula": "Sr3BiAlO6", "space_group": "P2_1/c", "property": "electric field gradients and quadrupole couplings", "method": {"name": "r²SCAN", "program": "dft", "known_error": "In our tests on 74 crystals, 83 quadrupole couplings of various elements lay typically 10% from the measured ones, and within 25% four times in five, though small ones can be far off."}, "notes": ["The gradients are for atoms at rest. Vzz is the tensor's principal value of largest size. A coupling is the size of eQVzz/h, for the isotope's tabulated quadrupole moment Q (Stone, IAEA, INDC(NDS)-0833, 2021, and for Bi arXiv:2503.19488). A site's number counts its element's sites in the structure's order. The gradients are calculated with harder PAW data than usual, which can change the gradients at elements other than Bi by about a tenth.", "Spin–orbit coupling is left out, which can move the gradients at and beside Bi. In our tests it moved some heavy elements' by next to nothing, and Bi's in Bi₂Se₃ by over half.", "The remaining notes are on the crystal's structure and ground state.", "With spin–orbit coupling a gap in r²SCAN is usually too narrow, so it needn't be nearer the real one than the gap without."], "caution": "Some of these results are doubtful; see the notes after them.", "values": {"sites": {"Sr1": {"Vzz_1e21_V_per_m2": 2.02, "asymmetry": 0.1, "isotope": "87Sr", "quadrupole_coupling_size_MHz": 14.9, "highest_NQR_line_MHz": 2.49}, "Sr2": {"Vzz_1e21_V_per_m2": 2.92, "asymmetry": 0.66, "isotope": "87Sr", "quadrupole_coupling_size_MHz": 21.5, "highest_NQR_line_MHz": 3.46}, "Sr3": {"Vzz_1e21_V_per_m2": -5.81, "asymmetry": 0.14, "isotope": "87Sr", "quadrupole_coupling_size_MHz": 42.9, "highest_NQR_line_MHz": 7.14}, "Bi": {"Vzz_1e21_V_per_m2": -52.0, "asymmetry": 0.22, "Vzz_axis": "at 52° to its shortest bond (to O)", "isotope": "209Bi", "quadrupole_coupling_size_MHz": 531, "highest_NQR_line_MHz": 88.1}, "Al": {"Vzz_1e21_V_per_m2": 3.01, "asymmetry": 0.14, "isotope": "27Al", "quadrupole_coupling_size_MHz": 10.7, "highest_NQR_line_MHz": 3.18}, "O1": {"Vzz_1e21_V_per_m2": 7.43, "asymmetry": 0.19, "isotope": "17O", "quadrupole_coupling_size_MHz": 4.6, "highest_NQR_line_MHz": 1.37}, "O2": {"Vzz_1e21_V_per_m2": -4.84, "asymmetry": 0.92, "isotope": "17O", "quadrupole_coupling_size_MHz": 3.0, "highest_NQR_line_MHz": 0.804}, "O3": {"Vzz_1e21_V_per_m2": 1.35, "asymmetry": 0.42, "isotope": "17O", "quadrupole_coupling_size_MHz": 0.837, "highest_NQR_line_MHz": 0.243}, "O4": {"Vzz_1e21_V_per_m2": -4.79, "asymmetry": 0.92, "isotope": "17O", "quadrupole_coupling_size_MHz": 2.96, "highest_NQR_line_MHz": 0.794}, "O5": {"Vzz_1e21_V_per_m2": 6.91, "asymmetry": 0.15, "isotope": "17O", "quadrupole_coupling_size_MHz": 4.28, "highest_NQR_line_MHz": 1.28}, "O6": {"Vzz_1e21_V_per_m2": 6.96, "asymmetry": 0.1, "isotope": "17O", "quadrupole_coupling_size_MHz": 4.31, "highest_NQR_line_MHz": 1.29}}}, "structure": {"cell": {"a": 5.231, "b": 23.745, "c": 7.386, "beta": 134.68}, "sites": [["Sr", "4e", 0.2296, 0.1741, 0.2257], ["Sr", "4e", 0.2335, 0.1748, 0.7282], ["Sr", "4e", 0.2569, 0.5589, 0.2618], ["Bi", "4e", 0.2587, 0.5591, 0.7483], ["Al", "4e", 0.2685, 0.7397, 0.2721], ["O", "4e", 0.1585, 0.0628, 0.1522], ["O", "4e", 0.2309, 0.2496, 0.9775], ["O", "4e", 0.2662, 0.6605, 0.2693], ["O", "4e", 0.2687, 0.7497, 0.5223], ["O", "4e", 0.2804, 0.6464, 0.782], ["O", "4e", 0.3229, 0.0519, 0.7415]], "relaxed_in": "r²SCAN", "starting_structure": "a guess, made by putting other elements into another crystal's structure, and relaxing or resizing it with learned potentials"}, "ground_state": {"method": "r²SCAN", "program": "dft", "energy_above_hull_meV_per_atom": 0, "magnetic_order": "none"}, "notes_on_the_results": {"notes": ["By Löwdin's projections, Bi's p orbital along the axis of Vzz holds 0.76 electrons, and the two across it 0.56 each on average. These counts move charge from anions to cations, so they compare only between sites with like neighbours, and to about 0.03 electron. In our tests an imbalance of under 0.2 electron followed the gradient poorly.", "Where the asymmetry is near 1, Vzz's sign and axis say little.", "The remaining notes are on the crystal's structure and ground state.", "The ground state's band edges weren't searched for again with spin–orbit coupling, so its gap with that may be too wide.", "Without spin–orbit coupling, a wide gap in r²SCAN of an oxide of Bi is typically within about 10% of the measured edge of absorption."]}, "run_times": {"this_property": ["r²SCAN single point with electric field gradients (44 atoms, 64 k-points, 800 eV cutoff): 79 s on 16 vCPUs (AMD EPYC).", "r²SCAN single point (44 atoms, 64 k-points): 53 s on 16 vCPUs (AMD EPYC).", "Together these used 35 vCPU-minutes."]}}